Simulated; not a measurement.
{"formula": "Cs2NaCeBr6", "space_group": "Fm-3m", "property": "effective masses", "method": {"name": "r²SCAN+U without spin–orbit coupling or phonons, as the bare bands' conductivity masses, averaged over each edge's carriers at 300 K", "program": "The DFT code and BoltzTraP2 26.3.1", "known_error": "Our tests don't cover masses that fail their checks, or that are from a gap under 0.1 eV."}, "notes": ["Values are capped at 50 mₑ. A heavier mass is only rough, and the interpolation's noise can make it far too light.", "These masses can depend strongly on the U, and with the same U two codes differed by a quarter in one of our tests. Real carriers in such a crystal may hop as small polarons, which are left out.", "The remaining notes are on the crystal's structure and ground state.", "In our tests on UO₂, CeO₂ and CeF₃, the gap in r²SCAN+U was about 1 to 3 eV too narrow (against the measured gaps in Chen and Kaltsoyannis, J. Phys. Chem. C 126, 11426, 2022; Lukens et al., Chemical Science, 2023; and Itoh et al., Journal of Luminescence, 2009).", "r²SCAN+U can choose the wrong magnetic order, or give one to a crystal that really has none."], "caution": "Some of these results are doubtful; see the notes after them.", "values": {"electron_mass_mₑ": null, "hole_mass_mₑ": null}, "structure": {"cell": {"a": 11.548}, "sites": [["Cs", "8c", 0.25, 0.25, 0.25], ["Na", "4a", 0, 0, 0], ["Ce", "4b", 0.5, 0.5, 0.5], ["Br", "24e", 0.2496, 0, 0]], "relaxed_in": "r²SCAN+U (U = 1 eV on Ce)", "starting_structure": "a calculated one from the Alexandria database"}, "ground_state": {"method": "r²SCAN+U", "program": "dft", "energy_above_hull_meV_per_atom": 2, "magnetic_order": "ferromagnetic", "kind_of_order_is_decided_in_this_method": false}, "notes_on_the_results": {"notes": ["Carrier masses, by BoltzTraP2 on the DFT code's bands in r²SCAN+U without spin–orbit coupling, whose gap is 2.12 eV. They are averaged over the carriers in all of a band edge's valleys at 300 K, with one relaxation time. The figures in these notes are only a guide, and aren't given as values.", "Electrons, whose edge lies at L: 49.4 mₑ in all directions. Their density-of-states mass, that of one band with both spins which would hold as many carriers as all their valleys do, is 17.3 mₑ. At the edge's own wavevector, the next band of its spin lies 0.07 eV higher. Among the states within 0.1 eV of the edge, that vertical distance falls to zero. The other spin's edge lies about 0.88 eV higher.", "Holes, whose edge lies at W: over 43000 mₑ in all directions. Their band comes within 0.02 eV of that edge at L, where the gap counts as direct. Their density-of-states mass, that of one band with both spins which would hold as many carriers as all their valleys do, is 21.7 mₑ. At the edge's own wavevector, the next band of its spin lies 1.69 eV lower. Among the states within 0.1 eV of the edge, that vertical distance falls to about 1.46 eV. The other spin's edge lies about 1.47 eV lower.", "The interpolation failed our checks on a uniform k-mesh of 125 points, so these masses are from one of 8,192, with any finer points near the band edges.", "These masses aren't settled, since they fail our usual checks: the holes' interpolated slopes are too far from the calculated ones.", "The remaining notes are on the crystal's structure and ground state.", "The magnetic order is undecided, since the lowest states are too close to rank with confidence. The spins lie 8.2 Å or more apart and hardly couple, so they would be paramagnetic at all but the lowest temperatures."]}, "run_times": {"this_property": ["r²SCAN+U single point with band energies, 6 runs (10 atoms, 128 k-points, spin-polarised): from 33 s (bands at 1 k-point) to 52 s (bands at 10 k-points) on 4 vCPUs (Intel Xeon), summing to 4.0 min.", "r²SCAN+U single point with band energies, 29 runs (10 atoms, 128 k-points, spin-polarised): from 11 s (bands at 20 k-points) to 6.3 min (bands at 706 k-points) on 16 vCPUs (Intel Xeon), summing to 44 min.", "BoltzTraP2, band interpolation and Boltzmann transport, 4 runs (10 atoms, 4 bands): from 2 s (18 irreducible k-points) to 13 s (564 irreducible k-points) on 4 vCPUs (AMD EPYC), summing to 20 s.", "BoltzTraP2, band interpolation and Boltzmann transport (10 atoms, 4 bands, 1,709 irreducible k-points): 11 min on 32 vCPUs (AMD EPYC).", "Together these used 18 vCPU-hours."]}}